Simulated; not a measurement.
{"formula": "CsRe(PO4)2", "space_group": "P-3", "property": "refractive index and optical absorption", "method": {"name": "r²SCAN by independent particles, moved to HSE06's gap, without excitons, local fields, phonons or spin–orbit coupling", "program": "dft", "known_error": "We have no test on magnets, and in our tests on 54 other crystals with direct gaps over 1.2 eV, it missed the refractive index measured below the gap by 3% on average."}, "notes": ["Spin–orbit coupling, which is left out, may change the gap and this spectrum.", "The onsets share the error of HSE06's gap. In our one test on a magnet of a 4d or 5d metal HSE06's gap was about 2 eV wider than the measured one, and in 44 magnetic insulators of 3d metals it missed by 0.7 eV on average.", "The remaining notes are on the crystal's structure and ground state.", "The magnetic orders were compared without spin–orbit coupling, which is strong on Re, and can change which is lowest.", "r²SCAN can choose the wrong magnetic order, or give one to a crystal that really has none."], "caution": "Some of these results are doubtful; see the notes after them.", "values": {"refractive_index_at_long_wavelengths": 1.87, "electronic_permittivity": 3.51, "refractive_index_at_589_nm": 1.51, "refractive_index_at_589_nm_by_polarisation": {"across c": 1.4, "along c": 1.9}, "birefringence_at_long_wavelengths": 0.104, "birefringence_at_589_nm": 1.121, "abbe_number": null, "onset_of_direct_absorption_at_1_per_μm_eV": 1.75, "onset_above_band_gap_eV": 0.16, "onset_of_direct_absorption_at_10_per_μm_eV": 1.9, "direct_absorption_at_589_nm_per_μm": 3.7, "efficiency_of_an_ideal_solar_cell_0.5_μm_thick_by_direct_absorption_percent": 18.0}, "structure": {"cell": {"a": 4.88, "c": 9.211}, "sites": [["Cs", "1a", 0, 0, 0], ["Re", "1b", 0, 0, 0.5], ["P", "2d", "1/3", "2/3", 0.3122], ["O", "2d", "1/3", "2/3", 0.1514], ["O", "6g", 0.0632, 0.3492, 0.3754]], "relaxed_in": "r²SCAN", "starting_structure": "a calculated one, made by putting other elements into a structure from the Materials Project or the Crystallography Open Database and relaxing it with the learned potential PET-OMat"}, "ground_state": {"method": "r²SCAN", "program": "dft", "energy_above_hull_meV_per_atom": 20, "magnetic_order": "antiferromagnetic", "kind_of_order_is_decided_in_this_method": false}, "notes_on_the_results": {"notes": ["Every transition is moved up by 1.18 eV, which makes the least direct gap 1.73 eV, as in HSE06. The band gap in HSE06 is 1.59 eV, and without phonons nothing is absorbed between the two.", "The transition across r²SCAN's least direct gap is forbidden or nearly so: its Kane energy 2|p|²/m is under 0.01 eV. The first transition at that point whose mean Kane energy is 1 eV or more lies 1.76 eV higher.", "Some polarisation reaches 1 per μm at 1.73 eV, but from 2.16 to 2.44 eV none does, and only at 3.46 eV do they all. By axis, it is first reached at 1.74 eV across c and 3.45 eV along c. In between, the strongest absorption falls back to 0.00 per μm, at 2.34 eV.", "Up to 9 eV, the mean ε₂, smoothed by 0.1 eV, has 8 peaks, of which the lowest in energy and the most prominent are 1.7 at 1.9 eV, 3.3 at 3.8 eV, 2.6 at 4.5 eV and 1.6 at 7.9 eV.", "Light of 589 nm lies above the direct gap, so the index there is the real part of a complex one, which we haven't tested and which can change fast with the wavelength. The mean index doesn't rise from 656 nm to 486, where it is 2.46 and 1.97, so it has no Abbe number.", "The mean indices, the absorption, its onsets and the efficiency are from n and k averaged over the three principal polarisations, whose permittivities are the eigenvalues of the complex tensor. The electronic permittivity is the mean of those eigenvalues in the static limit, and so needn't be the mean index squared. At 589 nm the three polarisations have indices of 0.78, 1.86 and 1.90, and coefficients 4πk/λ of 9.2, 1.8 and 0.03 per μm. The calculated state has less symmetry than the space group, so the principal polarisations aren't those that the space group singles out, and this spectrum is that of one domain. A figure across c is from ε averaged over that plane. The onsets that are given for single polarisations are for linear ones, which needn't be these. Where the polarisations differ much, a real film or powder can be far from their mean, depending on its grains' size and orientation.", "Sunlight (AM1.5G) offers 26.0 mA/cm² above the band gap of 1.59 eV, of which a film 500 nm thick on a mirror, with no reflection at its front, absorbs 15.4 by direct transitions. With only the radiative loss of a perfect absorber with that gap, a film's efficiency would be 18.0%. That is as uncertain as the absorption near the edge.", "The shift exceeds the gap that it corrects, so the strength of the absorption near the edge is uncertain. Where that absorption is strong, the index is uncertain too, even at long wavelengths. In a magnet one shift for all transitions is crude, and those within an ion's own shell, which colour many such crystals, are missing. If p, d or f levels of Re form a band edge, spin–orbit coupling mixes them, which can brighten a weak or forbidden transition, though not one that parity forbids, and can shrink the spread between polarisations.", "The order of its spins splits polarisations that the given structure makes alike, so the spread of the onsets is unsure, and the birefringence may owe something to that order.", "HSE06 can hold up moments and open a false gap in a compound of a 4d or 5d metal that is really a metal, as many ruthenates and molybdates are.", "The remaining notes are on the crystal's structure and ground state.", "The magnetic order is undecided, since the lowest states are too close to rank with confidence.", "The gap depends on the order: in r²SCAN and on the same k-points, another state, with a net moment of 2.0 μB per formula unit, has no gap.", "Without a U, the gap in r²SCAN of a compound with moments on an open d shell can be several times too narrow."]}, "run_times": {"this_property": ["HSE06 single point with band energies (24 atoms, 24 k-points, bands at 6 k-points, spin-polarised): 2.1 min on 16 vCPUs (Intel Xeon).", "r²SCAN single point with independent-particle optics (24 atoms, 288 k-points, 171 bands, k·p interpolation between the k-points, spin-polarised): 3.6 min on 16 vCPUs (Intel Xeon).", "r²SCAN single point with independent-particle optics (24 atoms, 288 k-points, 1 k-point for the optics, 42 empty bands, spin-polarised): 2.9 min on 16 vCPUs (Intel Xeon).", "Together these used 2.3 vCPU-hours."]}}